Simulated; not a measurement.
{"formula": "Cu6AuAl", "space_group": "P-6m2", "property": "optical response and colour of a metal", "method": {"name": "r²SCAN", "program": "dft", "known_error": "In our tests on 21 metals, its reflectance near 633 nm missed the measured one by 4 percentage points in the median, but by 19 to 28 in copper, TiN and AuAl₂, and in an earlier test by 38 in VN."}, "notes": ["The spectrum is that of independent particles, without local fields or spin–orbit coupling. The free electrons' damping isn't calculated, but taken as 0.1 eV. The transitions between bands are smeared by 0.1 eV, and their lifetimes, which would smooth peaks and dips, are left out.", "A reflectance is a flat surface's at normal incidence, and the colour is that of its mirror reflection in daylight. They and ε are means over polarisations. The film is free-standing and has that mean ε, and the sunlight is AM1.5G. The sphere is far smaller than the wavelength, and a value for a range is a mean over photon energy.", "r²SCAN puts the filled d bands of Cu too high, so any transitions from them begin too low, in a true metal by some tenths of an eV.", "The lowest plasmon is taken as the first energy at which ε₁ rises through zero with an ε₂ under 2, or under 5 if that zero is sharp. The strongest peak of energy loss can lie far higher. Over 8 eV ε₁ often grazes zero, so the plasmon can be many eV wide, and another zero could have counted. Its energy hasn't been tested against measurement."], "structure": {"cell": {"a": 5.24, "c": 4.244}, "sites": [["Cu", "3j", 0.5005, 0.4995, 0], ["Cu", "3k", 0.8265, 0.1735, 0.5], ["Au", "1a", 0, 0, 0], ["Al", "1d", "1/3", "2/3", 0.5]], "relaxed_in": "r²SCAN", "starting_structure": "a calculated one from the Alexandria database"}, "values": {"unscreened_plasma_energy_of_free_electrons_eV": 6.85, "least_unscreened_plasma_energy_over_polarisations_eV": 6.41, "polarisation_of_plasmon_and_onset": "along c", "lowest_plasmon_eV": 11.37, "interband_onset_eV": null, "reflectance_percent": {"450 nm": 62, "550 nm": 72, "633 nm": 79, "650 nm": 81}, "permittivity_at_633_nm": {"ε1": -16, "ε2": 11}, "interband_ε2": {"0.5 eV": 93, "0.75 eV": 41, "1 eV": 32, "1.25 eV": 28, "1.5 eV": 22, "2 eV": 9.9, "3 eV": 6.7, "5 eV": 5.9}, "plasmonic_quality_−ε1/ε2_at_633_nm": 1.5, "colour_CIELAB": {"L*": 88, "a*": 1, "b*": 8, "C*": 9}, "sunlight_absorbed_by_an_opaque_piece_percent": 23, "daylight_through_a_10_nm_film_percent": 34, "width_of_hyperbolic_range_eV": 0.0, "absorption_of_a_small_sphere_in_water_um2_per_um3": {"400 to 700 nm": 23, "700 to 1350 nm": 2.2}, "mean_interband_ε2_from_800_to_2500_nm": 37}, "ground_state": {"method": "r²SCAN", "program": "dft", "energy_above_hull_meV_per_atom": 25, "magnetic_order": "none"}, "notes_on_the_results": {"notes": ["The free electrons' plasma energy is 6.85 eV (6.4 across c and 7.7 along c). The plasmon is given for light polarised along c, where the crystal conducts best. With the transitions between bands, the lowest plasmon lies at 11.37 eV, where that polarisation's ε₁ rises through zero and ε₂, with the free electrons' part, is 1.9.", "Up to 8 eV, the mean ε₂ of the transitions between bands has a local peak of 6.8 at 4.5 eV. For light polarised along c, the ε₂ of the transitions between bands is already over 1 at 0.3 eV, the lowest energy that is looked at, so no onset is given. A clear window, in which it stays under 1 just above the plasmon, is looked for only where the plasmon lies under 5 eV.", "At 633 nm, depending on the polarisation, it reflects 78% across c and 80% along c, a contrast of 2 points.", "The absorption of a small sphere of it in water has no strong, clear peak between 0.5 and 5 eV, but rises to 82 μm² per μm³ by 5 eV. The sphere's plasmon needs ε₁ near −3.5 and a small ε₂."]}, "run_times": {"this_property": ["r²SCAN single point with independent-particle optics (8 atoms, 810 k-points, 103 bands, k·p interpolation between the k-points): 46 s on 4 vCPUs (AMD EPYC)."]}}